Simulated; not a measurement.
{"formula": "K3ScCr2S6", "space_group": "C2/m", "property": "refractive index and optical absorption", "method": {"name": "r²SCAN by independent particles, moved to HSE06's gap, without excitons, local fields, phonons or spin–orbit coupling", "program": "dft", "known_error": "We have no test on magnets, and in our tests on 54 other crystals with direct gaps over 1.2 eV, it missed the refractive index measured below the gap by 3% on average."}, "notes": ["In a magnet one shift for all transitions is crude, and those within an ion's own shell, which colour many such crystals, are missing.", "HSE06 can open a false gap in a magnetic chalcogenide, pnictide or intermetallic compound of V, Cr, Fe, Co or Ni that is really a metal, or make a real gap far too wide: in one of our tests three times the measured one.", "The onsets share the error of HSE06's gap. In our tests on 44 magnetic insulators of 3d metals, HSE06 missed the measured gap, mostly an edge of absorption, by 0.7 eV on average, and was usually too wide.", "Coordinates of k are in the reciprocal axes of the conventional cell.", "The remaining notes are on the crystal's structure and ground state.", "r²SCAN can choose the wrong magnetic order, or give one to a crystal that really has none."], "caution": "The crystal's structure or ground state is in some doubt; see the notes after the results.", "structure": {"cell": {"a": 6.406, "b": 11.095, "c": 7.492, "beta": 106.6}, "sites": [["K", "2a", 0, 0, 0], ["K", "4g", 0, 0.337, 0], ["Sc", "2d", 0, 0.5, 0.5], ["Cr", "4h", 0, 0.1668, 0.5], ["S", "4i", 0.2135, 0, 0.6832], ["S", "8j", 0.2354, 0.3261, 0.6843]], "relaxed_in": "r²SCAN", "starting_structure": "a calculated one from the Alexandria database"}, "values": {"refractive_index_at_long_wavelengths": 2.39, "electronic_permittivity": 5.7, "refractive_index_at_589_nm": 2.58, "refractive_index_at_589_nm_by_polarisation": {"perpendicular to the ab plane": 2.37, "along b": 2.68, "along a": 2.68}, "birefringence_at_long_wavelengths": 0.211, "birefringence_at_589_nm": 0.308, "abbe_number": 7.8, "onset_of_direct_absorption_at_1_per_μm_eV": 2.86, "onset_above_band_gap_eV": 0.27, "onset_of_direct_absorption_at_10_per_μm_eV": 2.95, "direct_absorption_at_589_nm_per_μm": 0, "efficiency_of_an_ideal_solar_cell_0.5_μm_thick_by_direct_absorption_percent": 5.7}, "ground_state": {"method": "r²SCAN", "program": "dft", "energy_above_hull_meV_per_atom": 19, "magnetic_order": "ferromagnetic", "kind_of_order_is_decided_in_this_method": false}, "notes_on_the_results": {"notes": ["Every transition is moved up by 0.82 eV, which makes the least direct gap 2.82 eV, as in HSE06. The band gap in HSE06 is 2.59 eV, and without phonons nothing is absorbed between the two.", "The transition across r²SCAN's least direct gap, at a point near k = (0, 0.52, 0), is weak: its Kane energy 2|p|²/m is 0.02 eV, as a mean over polarisations. The first transition at that point whose mean Kane energy is 1 eV or more lies 1.42 eV higher.", "The polarisations' onsets lie close together: their spread, from where one reaches 1 per μm to where all do, is 0.04 eV.", "Up to 10 eV, the mean ε₂, smoothed by 0.1 eV, has 5 peaks, of which the lowest in energy and the most prominent are 6.9 at 4.5 eV, 7.4 at 5.6 eV, 6.4 at 6.3 eV and 4.8 at 9.1 eV.", "Sunlight (AM1.5G) offers 5.2 mA/cm² above the band gap of 2.59 eV, of which a film 500 nm thick on a mirror, with no reflection at its front, absorbs 2.7 by direct transitions. With only the radiative loss of a perfect absorber with that gap, a film's efficiency would be 5.7%.", "The remaining notes are on the crystal's structure and ground state.", "The magnetic order is undecided, since the lowest states are too close to rank with confidence.", "The gap depends on the order: in r²SCAN and on the same k-points, another state, with opposed spins and no net moment, has a gap that is 0.09 eV wider.", "Without a U, the gap in r²SCAN of a compound with moments on an open d shell can be several times too narrow."]}, "run_times": {"this_property": ["HSE06 single point with band energies (12 atoms, 30 k-points, bands at 11 k-points, spin-polarised): 41 s on 16 vCPUs (Intel Xeon).", "r²SCAN single point with independent-particle optics (12 atoms, 192 k-points, 118 bands, k·p interpolation between the k-points, spin-polarised): 82 s on 16 vCPUs (Intel Xeon).", "r²SCAN single point with independent-particle optics (12 atoms, 192 k-points, 1 k-point for the optics, 36 empty bands, spin-polarised): 18 s on 16 vCPUs (AMD EPYC).", "Together these used 38 vCPU-minutes."]}}